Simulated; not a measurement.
{"step": "BH3* → BH2* + H*", "covered_by": "Cl*, 7 in the cell, or 6.9 a nm²", "face": "Ru(0001)", "about": "Part of a network of reactions for the thermal atomic layer deposition of Ru on itself. The slab was cut from the crystal at rev-vdW-DF2's lattice (a = 2.711, c = 4.276 Å), and is 6.4 Å thick, with its lowest 50% of atoms held. In rev-vdW-DF2's tests of this slab with Cl, CO and an adatom, a finer k-mesh than the energies' moved an energy of adsorption by up to 0.01 eV (0.5%), a wider cell (where the site was the same) by 0.01 eV (0.6%), and more held layers by 0.07 eV (3.3%), where the percentages are of those energies' mean size.", "method": "Plane-wave PAW DFT in our DFT code. rev-vdW-DF2 made the structures and vibrations, from starts that learned potentials proposed, and r²SCAN+rVV10, optB88-vdW and RPBE are single points on those structures. optB88-vdW is close kin to rev-vdW-DF2, so their agreement shows little. RPBE has no dispersion, so it binds large fragments too weakly, to the slab and to each other. A star marks what is adsorbed. Energies are electronic, with no zero-point energy unless they say so. PET-MAD ran with D3 dispersion. The slab is Ru64, with its lowest 32 atoms held, in a cell of 1.02 nm² by 22.5 Å, with a dipole correction. Its k-mesh is 2×2 shifted for structures and 3×3 shifted for energies, which are extrapolated from a Gaussian smearing of 0.2 eV. Each energy had a search for lower electronic states. rev-vdW-DF2's also tested for a magnet, and the other methods have spin only where it found one. In a bond or a structure the slab's atoms are marked (s) and the layer's (l), and z is from the slab's highest atom under the layer alone. Atoms count as bonded within 1.22 times the sum of their covalent radii plus 0.1 Å, and hollows of different stacking aren't told apart. Wavenumbers are with the slab held still, so by the reduced mass the stretch of a bond to one of its atoms is too low, by up to about half where that atom is much the lighter. The layer is held still too, so the stretch of a heavy atom's bond to one of its light atoms can be several times too low. The layer's copies are spectators, and whatever the equation names is added to them. Every structure has that same count, which stay whole on the slab but are arranged anew, and its energy is taken against the layer alone, as its own search arranged it, which needn't be the lowest way. What is added can squeeze the spectators into the rest of a small cell, which can cost more than on a wide face at this coverage. Only a metal atom that is added, bare or in a complex, may bond to spectators, and not if one of its ligands is their like. Any other bond to one counts as another species, and so as another step. Whether such a layer would form, or last at a process's temperature, isn't tested here. Each reactant and product is at its lowest found, in a cell of its own with the whole layer.", "the_layer_alone_in_rev-vdW-DF2": {"copies_by_their_bonds": {"Cl to 2 Ru": 6, "Cl to 3 Ru": 1}}, "search": "The learned potential PET-MAD began 18 scans and 40 guesses with the bonds half made, tried tops in 64 further arrangements of the spectators, and refined the lowest. DFT tried 3 of its lowest paths, and a lower one may exist. Moves between sites, of the spectators too, are taken to be faster than the step.", "known_errors": ["Against 15 barriers of small molecules on Ru, Rh, Ir and NiAl, derived from measurements (three are those of functionals that match molecular beams, one of them RPBE), the mean absolute error was 0.41 eV (46% of the mean size) in rev-vdW-DF2, 0.50 (55%) in r²SCAN+rVV10, 0.35 (39%) in optB88-vdW and 0.16 (18%) in RPBE. On average rev-vdW-DF2 put the 7 from the gas 0.56 eV (77%) too low, the 5 splittings on the surface 0.29 eV (31%) too low and the 3 recombinations 0.28 eV (22%) too high. In rev-vdW-DF2, 29 differences between them of over 0.2 eV (0.87 on average) were 58% off, and 86% had the right sign. So rev-vdW-DF2 missed our pass mark (0.2 eV and 25%, with differences under 50% off and 85% right in sign). RPBE met it. Trends between faces are barely tested. No measured case had a halogen, a precursor or a large ligand, or was on Mo or a silicide.", "That check is of clean faces. Among spectators only two values were checked, water's binding among O on Ru and CO's barrier to burning among O on Rh (with 0.44 of a layer, against the measured 0.5), and the mean absolute error was 0.18 eV (20% of the mean size) in rev-vdW-DF2, 0.33 (37%) in r²SCAN+rVV10, 0.18 (21%) in optB88-vdW and 0.27 (30%) in RPBE. These are too few for a pass.", "A lower arrangement may exist. A fragment that is no step's reactant has seldom had such a start.", "Of 161 random states and tops on covered faces, a search twice as long from another seed found one lower by over 0.1 eV for 29 (18%), by 1.12 eV at most, and only a higher one for 25. It found one for 1 of the 2 that had none.", "In 14 random cases with no spin in the narrower cells, VASP's r²SCAN+rVV10 gave the saddles' heights over their two ends within 0.008 eV of this program's on average (1.0% of their mean size), and 0.04 eV at worst."], "outcome": "The top is a saddle that was converged on DFT's forces, with a negative curvature along its mode. DFT relaxations from its two sides gave the structures before and after it. Those could stop at 0.05 eV/Å, so either may be a shelf and no true minimum. The saddle's mode hardly changes the reacting B–H distance, so it's mainly another motion, such as a turn, a slide or an approach to the slab.", "top_above_the_reactants_eV": {"covered": {"rev-vdW-DF2": 0.14, "r²SCAN+rVV10": 0.13, "optB88-vdW": 0.14, "RPBE": 0.13, "range": "0.01 eV, 7% of their mean size (0.01 eV without RPBE)"}, "clean": {"rev-vdW-DF2": 0.31, "r²SCAN+rVV10": 0.28, "optB88-vdW": 0.32, "RPBE": 0.33}}, "top_above_the_free_molecule_eV": {"covered": {"rev-vdW-DF2": -1.44, "r²SCAN+rVV10": -1.62, "optB88-vdW": -1.24, "RPBE": -0.66, "range": "0.96 eV, 77% of their mean size (0.38 eV without RPBE)", "signs": "agree"}, "clean": {"rev-vdW-DF2": -2.7, "r²SCAN+rVV10": -3.06, "optB88-vdW": -2.44, "RPBE": -2.04}}, "top_above_the_products_eV": {"covered": {"rev-vdW-DF2": 0.46, "r²SCAN+rVV10": 0.55, "optB88-vdW": 0.4, "RPBE": 0.38, "range": "0.17 eV, 38% of their mean size (0.15 eV without RPBE)"}, "clean": {"rev-vdW-DF2": 0.23, "r²SCAN+rVV10": 0.23, "optB88-vdW": 0.21, "RPBE": 0.21}}, "reaction_energy_eV": {"covered": {"rev-vdW-DF2": -0.32, "r²SCAN+rVV10": -0.42, "optB88-vdW": -0.26, "RPBE": -0.25, "range": "0.17 eV, 54% of their mean size (0.16 eV without RPBE)", "signs": "agree"}, "clean": {"rev-vdW-DF2": 0.08, "r²SCAN+rVV10": 0.05, "optB88-vdW": 0.11, "RPBE": 0.12}}, "rise_of_the_top_from_the_clean_face_eV": {"rev-vdW-DF2": 1.25, "r²SCAN+rVV10": 1.44, "optB88-vdW": 1.2, "RPBE": 1.38, "range": "0.24 eV, 18% of their mean size (0.24 eV without RPBE)", "signs": "agree"}, "rates": {"about": "By transition-state theory, at kT/h over the highest in free energy of the top and the two sides, with no tunnelling, diffusion or count of equivalent paths. Where two fragments meet, a constant is per site, and is to be multiplied by both coverages. The adsorbate's atoms vibrate harmonically on a rigid slab, with imaginary modes and those under 50 cm⁻¹ raised to that, which understates the entropy of what is loosely bound. They leave out the layer's own vibrations and the entropy of its arrangements.", "°C": [200, 300, 400], "forward": {"rev-vdW-DF2_zero_point_change_to_the_top_eV": -0.02, "rev-vdW-DF2_prefactor_over_the_top_at_300_°C_per_s": "6.7e+12", "log10_rate_constant_per_s": {"rev-vdW-DF2": [11.6, 11.8, 12.0], "r²SCAN+rVV10": [11.7, 11.9, 12.1], "optB88-vdW": [11.5, 11.8, 12.0], "RPBE": [11.6, 11.9, 12.0], "range": [0.2, 0.1, 0.1], "range_without_RPBE": [0.2, 0.1, 0.1]}}, "backward": {"rev-vdW-DF2_zero_point_change_to_the_top_eV": 0.02, "rev-vdW-DF2_prefactor_over_the_top_at_300_°C_per_s": "7.4e+12", "log10_rate_constant_per_s": {"rev-vdW-DF2": [7.7, 8.6, 9.3], "r²SCAN+rVV10": [6.8, 7.9, 8.6], "optB88-vdW": [8.4, 9.2, 9.7], "RPBE": [8.6, 9.3, 9.9], "range": [1.8, 1.4, 1.3], "range_without_RPBE": [1.6, 1.3, 1.1]}}, "from_the_gas": {"about": "Of an ideal gas that is trapped at every collision, and then either leaves or takes this step, on 15 sites a nm². It assumes a free way to where the path begins, which may be a ready hole in the layer, so the real chance may be orders of magnitude lower.", "collisions_per_site_and_s_at_10_Pa": [22000.0, 20000.0, 18000.0], "log10_chance_per_collision_if_the_way_in_is_free": {"rev-vdW-DF2": [0.0, 0.0, 0.0], "r²SCAN+rVV10": [0.0, 0.0, 0.0], "optB88-vdW": [0.0, 0.0, 0.0], "RPBE": [0.0, 0.0, 0.0], "range": [0.0, 0.0, 0.0], "range_without_RPBE": [0.0, 0.0, 0.0]}}}, "in_rev-vdW-DF2": {"apart": {"BH3*": "B to 3 Ru; H to 1 Ru (×2)", "BH2*": "B to 3 Ru; H to 1 Ru", "H*": "H to 3 Ru"}, "along_the_path": {"before": {"eV_against_the_top_on_the_structures_mesh": -0.16, "parting_B1–H2_Å": 1.35, "bonded": "B to 3 Ru; H to 1 Ru (×2)"}, "top": {"eV_against_the_top_on_the_structures_mesh": 0.0, "parting_B1–H2_Å": 1.36, "bonded": "B to 3 Ru; H to 1 Ru (×2)"}, "after": {"eV_against_the_top_on_the_structures_mesh": -0.2, "parting_B1–H2_Å": 2.79, "bonded": "B to 3 Ru; H to 3 Ru; H to 1 Ru"}}, "at_the_top": {"bonds_to_the_slab_Å": {"B1–Ru(s)": [2.17, 2.25, 2.27], "H2–Ru(s)": [1.74], "H3–Ru(s)": [1.74]}, "own_bonds_Å": {"B1–H2": 1.36, "B1–H3": 1.37, "B1–H4": 1.2}, "bader_charge_e": -0.2, "bader_charges_e": {"B1": 0.99, "H2": -0.34, "H3": -0.34, "H4": -0.51}, "work_function_eV": {"the_layer_alone": 5.51, "with_it": 5.49}, "wavenumbers_cm-1": "242 323 389 476 646 702 799 1362 1428 1593 1697 2519", "to_the_nearest_spectators_Å": ["H2–Cl(l) 2.60", "H3–Cl(l) 3.09", "H3–Cl(l) 3.10"], "structure_Å": "B1 0.00 0.00 1.62; H2 -0.55 1.24 1.66; H3 -1.13 -0.77 1.70; H4 0.42 -0.12 2.74; Ru(s) 1.51 -0.67 0.09; Ru(s) 0.14 1.70 0.13; Ru(s) -1.24 -0.68 -0.03; Cl(l) 0.80 3.42 2.12; Cl(l) -3.65 0.99 2.00; Cl(l) -0.94 -3.84 1.99"}}, "doubts": ["The barrier to getting through the layer from the gas has no estimate here, and may be what limits this step.", "Some of these results are doubtful; see the notes after them."], "notes_on_the_results": {"doubts": ["On a rigid slab the saddle has no imaginary mode, so its lowest one is left out of the rates."]}, "run_times": ["a search for a fragment's layers with the learned potential PET-MAD (77 atoms): 969 s on 16 vCPUs (AMD EPYC).", "anneals by molecular dynamics, and relaxations with a learned potential, and not DFT (71 atoms): 131 s on one shared H100.", "relaxations with a learned potential, and not DFT (71 atoms): 1 s on one shared H100.", "rev-vdW-DF2 relaxation of a slab in our DFT code, 4 runs (71 atoms): 69 to 85 s each on 16 vCPUs (AMD EPYC).", "rev-vdW-DF2 single point on a slab in our DFT code, with a search for lower electronic states, 3 runs (71 to 75 atoms): 17 to 313 s each on 16 vCPUs (AMD EPYC).", "a search for a fragment's poses with the learned potential PET-MAD (68 atoms): 91 s on 16 vCPUs (AMD EPYC).", "a search for a step's saddles with the learned potential PET-MAD, 2 runs (68 to 75 atoms): 437 to 1,580 s each on 16 vCPUs (Intel Xeon).", "a search for a fragment's poses among spectators with the learned potential PET-MAD (75 atoms): 444 s on 16 vCPUs (Intel Xeon).", "rev-vdW-DF2 search for a saddle and its ends in our DFT code, with the learned potential PET-MAD choosing the steps (75 atoms): 4,441 s on 16 vCPUs (Intel Xeon).", "r²SCAN+rVV10 single point on a slab in our DFT code, with a search for lower electronic states, 2 runs (71 to 75 atoms): 113 to 478 s each on 16 vCPUs (AMD EPYC, Intel Xeon).", "optB88-vdW single point on a slab in our DFT code, with a search for lower electronic states, 2 runs (71 to 75 atoms): 39 to 46 s each on 16 vCPUs (AMD EPYC).", "RPBE single point on a slab in our DFT code, with a search for lower electronic states, 2 runs (71 to 75 atoms): 28 to 48 s each on 16 vCPUs (AMD EPYC).", "rev-vdW-DF2 force constants of an adsorbate by finite differences in our DFT code (75 atoms): 818 s on 16 vCPUs (Intel Xeon)."]}